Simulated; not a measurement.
{"formula": "LaOs2", "space_group": "P6_3/mmc", "property": "plasma frequency and Fermi velocity", "method": {"name": "r²SCAN", "program": "The DFT code and BoltzTraP2 26.3.1", "known_error": "In our tests on 28 metals, its plasma frequencies missed the measured ones by 13% in the median and were mostly too high, most of all in the magnets Fe and FeSn, at 1.7 and 2.6 times the measured."}, "notes": ["BoltzTraP2 interpolated the bands from 76 irreducible k-points. The sums over the Fermi surface are at 300 K, without spin–orbit coupling. The plasma frequency is Drude's, unscreened. All electrons are taken to have one mean free path λ, which isn't calculated. Correlations that make electrons heavier are left out."], "structure": {"cell": {"a": 5.337, "c": 9.326}, "sites": [["La", "4f", "1/3", "2/3", 0.065], ["Os", "2a", 0, 0, 0], ["Os", "6h", 0.8309, 0.6618, 0.25]], "relaxed_in": "r²SCAN", "starting_structure": "a calculated one from the Materials Project"}, "values": {"plasma_frequency_eV": 3.62, "rms_fermi_velocity_1e5_m_per_s": 3.11, "resistivity_times_mean_free_path_1e-16_ohm_m2": 12.9, "lowest_plasma_frequency_eV": 3.15, "highest_plasma_frequency_eV": 3.84, "resistivity_times_mean_free_path_along_best_axis_1e-16_ohm_m2": 12.1, "resistivity_times_mean_free_path_along_worst_axis_1e-16_ohm_m2": 14.8}, "ground_state": {"method": "r²SCAN", "program": "dft", "energy_above_hull_meV_per_atom": 55, "magnetic_order": "none"}, "notes_on_the_results": {"notes": ["The plasma frequency is 3.84 eV in the ab plane and 3.15 along c, with a root mean square of 3.62.", "The resistivity times λ is 12.1 × 10⁻¹⁶ Ω m² in the ab plane and 14.8 along c, with a harmonic mean of 12.9."]}, "run_times": {"this_property": ["r²SCAN single point with band energies (12 atoms, 320 k-points, bands at 36 k-points): 31 s on 4 vCPUs (AMD EPYC).", "r²SCAN single point with band energies, 2 runs (12 atoms, 320 k-points): 8 s (bands at 76 k-points) and 36 s (bands at 320 k-points) on 16 vCPUs.", "BoltzTraP2, band interpolation and Boltzmann transport, 2 runs (12 atoms, 15 bands): 3 s (36 irreducible k-points) and 4 s (76 irreducible k-points) on 4 vCPUs (AMD EPYC).", "Together these used 14 vCPU-minutes."]}}